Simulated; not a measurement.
{"material": "amorphous Si₇₆H₂₄ at 2.240 g/cm³", "family": "covalent amorphous films", "design": {"base": "Si", "second": "H", "second_percent": 24, "third": null, "third_percent": 0, "fourth": null, "fourth_percent": 0, "packing": 101}, "nominal_atomic_percent": {"H": 24.0, "Si": 76.0}, "method": "One cell of this glass, which learned potentials quenched from the melt and DFT then relaxed. One cell's values scatter about the glass's. Springs hindered gas molecules from forming while it was hot, and where there is Si they also hinder any O from bonding to C or H. The density is an input. So fast a quench leaves far more dangling bonds than a real film has, and the composition may really crystallise or unmix. VASP then calculated the cells in r²SCAN+rVV10 at one k-point, without spin. A cell counts as relaxed if no force is over 0.15 eV/Å. A learned potential proposes how the ions follow a strain or a field, and directions in which it slides are pinned. That can leave one cell's modulus a fifth too high. The moduli are Voigt's averages, an upper bound. Neighbours are counted within 0.4 Å of the sum of their covalent radii but not across four-membered rings, and their means are over the atoms other than hydrogen. The mean bond length averages each kind of bond's median, and leaves out bonds to hydrogen. The formation energy is from the elements' crystals and molecules, whose runs had their own cutoff and k-meshes, with no correction. The electrons' responses are plain r²SCAN's. The spectrum is of independent electrons on a finer mesh, with the empty bands raised by HSE06's shift. The index is at 633 nm, from ε∞ in a finite field, with that spectrum's dispersion. A defect's absorption can pull a cell's index below √ε∞.", "check_against_measurements": {"summary": "Against measurements on deposited films, at their measured densities, this method's mean error, and its root-mean-square error in a change, were: Young's modulus 15% high and 31% (9 cases, and 4 with no value); index 31% high and 76% (10 cases, and 7 with no value); dielectric constant κ 4% low and 23% (13 cases, and 1 with no value). Over amorphous materials of all sorts, they were 1% high and 2% for 50 bond lengths, and 1% high and 13% for 53 coordination numbers. The index did no better than predicting no change. No formation energy or thermal conductivity was compared.", "properties": {"Young's modulus": {"bar": "missed, with an error in a change of 31%, against a bar of 22% and 143% for predicting no change", "least_change_taken_as_resolved": "37%"}, "dielectric constant κ": {"bar": "missed, with an error in a change of 23%, against a bar of 15% and 40% for predicting no change", "least_change_taken_as_resolved": "27%"}, "mean bond length": {"bar": "missed, with an error in a change of 2.7% among films, against a bar of 2% and 22% for predicting no change", "least_change_taken_as_resolved": "4%"}, "mean coordination number": {"bar": "missed, with an error in a change of 13% (15% among films), against a bar of 10% and 69% for predicting no change", "least_change_taken_as_resolved": "17%"}}, "failed": {"refractive index": "an error in a change of 76%, against a bar of 3.5% and 18% for predicting no change"}}, "atoms_in_the_cell": {"H": 28, "Si": 89}, "density_g_per_cm3": 2.24, "youngs_modulus_gpa": 91.66, "mean_coordination": 4.045, "mean_bond_length_angstrom": 2.332, "formation_energy_ev_per_atom": 0.231, "pressure_gpa": 3.963, "bulk_modulus_gpa": 66.414, "shear_modulus_gpa": 36.087, "hse06_gap_between_levels_at_gamma_ev": 0.125, "failures": ["It gave no response to a field. Its gap in r²SCAN is under 0.25 eV, which is too narrow for a finite field."], "structure_from_the_learned_potential": {"cubic_cell_side_angstrom": 12.329, "positions_angstrom": {"H": [[6.907, 10.331, 2.587], [12.233, 2.503, 7.163], [9.304, 0.523, 1.654], [1.104, 3.237, 1.611], [5.567, 3.857, 10.506], [3.472, 8.183, 1.119], [11.059, 1.164, 2.83], [8.664, 2.055, 3.487], [6.233, 2.248, 2.837], [5.931, 7.751, 0.961], [8.765, 11.761, 3.406], [2.784, 8.418, 5.581], [9.705, 5.703, 10.895], [11.92, 3.33, 3.015], [9.643, 3.353, 1.891], [5.664, 4.569, 2.567], [7.467, 4.054, 0.972], [2.866, 4.669, 2.281], [2.64, 2.996, 3.36], [6.362, 2.532, 11.851], [4.187, 6.583, 2.415], [2.8, 5.039, 6.439], [6.942, 6.367, 2.597], [5.126, 4.285, 0.302], [8.39, 2.26, 0.401], [3.139, 6.399, 4.465], [1.06, 4.964, 5.926], [1.693, 8.737, 7.634]], "Si": [[6.91, 8.575, 0.195], [8.684, 8.313, 9.352], [4.557, 6.773, 4.726], [5.588, 1.304, 11.565], [3.293, 1.768, 3.896], [2.488, 1.201, 6.044], [8.72, 1.559, 6.523], [8.849, 0.676, 10.027], [2.979, 7.681, 10.276], [2.456, 7.526, 8.03], [2.466, 3.808, 11.121], [0.665, 10.36, 6.412], [11.473, 3.294, 4.426], [2.033, 10.153, 3.124], [10.867, 8.713, 4.103], [11.065, 6.36, 7.273], [11.574, 12.026, 5.598], [6.057, 12.204, 4.835], [7.221, 10.649, 1.159], [3.266, 1.666, 11.502], [11.482, 2.272, 11.64], [3.977, 4.298, 6.954], [9.369, 11.446, 1.169], [9.153, 8.025, 2.821], [6.378, 1.646, 6.28], [9.14, 6.023, 8.588], [0.204, 7.107, 4.009], [11.983, 10.363, 8.503], [0.676, 3.71, 0.27], [9.2, 2.8, 4.655], [10.119, 8.375, 6.315], [0.409, 0.156, 9.303], [5.49, 5.591, 8.172], [4.96, 3.153, 5.241], [5.806, 10.419, 9.113], [0.99, 10.214, 11.756], [3.108, 2.385, 7.952], [12.186, 5.857, 0.226], [6.349, 3.662, 9.265], [4.715, 10.427, 5.428], [8.287, 5.964, 3.129], [1.804, 0.157, 2.879], [7.764, 8.08, 6.129], [9.898, 5.902, 0.024], [9.164, 2.448, 11.487], [2.06, 0.193, 0.57], [7.88, 4.704, 4.999], [12.257, 0.008, 11.566], [5.134, 8.826, 3.765], [3.586, 11.038, 8.82], [5.482, 1.723, 8.36], [11.871, 0.02, 3.327], [9.997, 9.134, 11.075], [3.049, 9.928, 10.775], [4.553, 7.422, 6.993], [4.164, 5.233, 11.987], [8.059, 11.113, 4.543], [2.669, 0.678, 9.498], [3.093, 5.991, 1.618], [2.826, 11.237, 6.587], [9.374, 11.673, 6.335], [0.743, 5.967, 8.482], [1.486, 8.788, 4.942], [12.137, 8.885, 10.311], [0.617, 9.328, 1.492], [0.205, 1.779, 5.886], [3.833, 9.36, 1.949], [8.799, 4.481, 1.458], [11.852, 2.328, 9.302], [5.757, 4.874, 4.014], [9.115, 7.983, 0.531], [7.437, 8.946, 4.003], [8.61, 3.953, 9.7], [6.572, 0.209, 9.742], [11.08, 10.376, 2.424], [7.516, 5.927, 6.937], [5.342, 1.061, 2.982], [1.395, 3.757, 8.993], [9.738, 9.993, 7.923], [9.658, 2.277, 8.487], [0.975, 7.036, 1.833], [0.813, 6.823, 10.639], [5.632, 12.257, 0.992], [5.983, 9.326, 7.067], [5.026, 6.621, 10.289], [6.488, 8.5, 10.274], [12.033, 5.315, 5.406], [3.85, 10.994, 0.346], [10.052, 11.448, 11.301]]}}, "structure_relaxed_by_dft": {"cubic_cell_side_angstrom": 12.329, "positions_angstrom": {"H": [[6.813, 10.39, 2.605], [12.247, 2.563, 7.132], [9.259, 0.532, 1.674], [1.108, 3.213, 1.603], [5.486, 3.742, 10.48], [3.49, 8.164, 1.064], [11.102, 1.202, 2.834], [8.618, 2.052, 3.474], [6.245, 2.305, 2.779], [5.949, 7.734, 1.002], [8.835, 11.773, 3.445], [2.776, 8.404, 5.587], [9.783, 5.621, 10.897], [11.982, 3.382, 2.999], [9.698, 3.341, 1.911], [5.696, 4.597, 2.585], [7.459, 4.044, 1.016], [2.869, 4.676, 2.299], [2.566, 3.007, 3.375], [6.386, 2.499, 11.848], [4.216, 6.601, 2.409], [2.808, 5.08, 6.404], [7.01, 6.37, 2.566], [5.106, 4.216, 0.345], [8.38, 2.218, 0.426], [3.143, 6.398, 4.449], [1.047, 4.974, 5.927], [1.761, 8.783, 7.722]], "Si": [[6.9, 8.569, 0.211], [8.648, 8.303, 9.354], [4.558, 6.798, 4.718], [5.574, 1.298, 11.545], [3.345, 1.864, 3.936], [2.482, 1.205, 6.042], [8.739, 1.565, 6.501], [8.839, 0.664, 10.042], [3.001, 7.671, 10.327], [2.504, 7.541, 8.062], [2.459, 3.831, 11.098], [0.655, 10.357, 6.398], [11.49, 3.29, 4.397], [2.041, 10.128, 3.109], [10.874, 8.751, 4.119], [11.061, 6.368, 7.292], [11.547, 12.032, 5.624], [6.058, 12.232, 4.768], [7.171, 10.66, 1.181], [3.244, 1.677, 11.473], [11.463, 2.269, 11.625], [3.942, 4.314, 6.984], [9.323, 11.448, 1.196], [9.185, 8.047, 2.793], [6.413, 1.655, 6.214], [9.142, 6.01, 8.614], [0.189, 7.102, 4.013], [11.992, 10.358, 8.498], [0.675, 3.696, 0.263], [9.214, 2.795, 4.622], [10.131, 8.39, 6.335], [0.366, 0.144, 9.344], [5.527, 5.553, 8.175], [4.962, 3.212, 5.27], [5.806, 10.402, 9.108], [0.971, 10.175, 11.739], [3.126, 2.368, 7.963], [12.176, 5.846, 0.238], [6.316, 3.593, 9.252], [4.721, 10.463, 5.404], [8.362, 5.979, 3.116], [1.823, 0.143, 2.924], [7.783, 8.072, 6.131], [9.888, 5.869, 0.027], [9.138, 2.446, 11.506], [2.042, 0.26, 0.614], [7.94, 4.739, 4.981], [12.223, 12.301, 11.604], [5.136, 8.844, 3.747], [3.592, 11.058, 8.796], [5.516, 1.657, 8.28], [11.871, 0.031, 3.346], [9.987, 9.133, 11.06], [3.05, 9.933, 10.751], [4.577, 7.407, 7.004], [4.183, 5.198, 12.011], [8.053, 11.115, 4.526], [2.627, 0.675, 9.483], [3.108, 5.996, 1.627], [2.822, 11.24, 6.57], [9.344, 11.655, 6.344], [0.764, 5.996, 8.463], [1.489, 8.778, 4.931], [12.118, 8.849, 10.293], [0.599, 9.318, 1.492], [0.204, 1.78, 5.882], [3.838, 9.343, 1.912], [8.814, 4.445, 1.474], [11.837, 2.342, 9.296], [5.798, 4.907, 4.035], [9.118, 7.973, 0.505], [7.448, 8.93, 4.0], [8.565, 3.928, 9.701], [6.563, 0.2, 9.726], [11.073, 10.391, 2.423], [7.534, 5.925, 6.942], [5.335, 1.128, 2.945], [1.378, 3.769, 8.958], [9.731, 10.001, 7.952], [9.634, 2.255, 8.499], [0.976, 7.026, 1.836], [0.821, 6.815, 10.647], [5.587, 12.266, 0.981], [5.994, 9.342, 7.039], [5.039, 6.57, 10.293], [6.45, 8.479, 10.29], [12.007, 5.31, 5.414], [3.789, 11.016, 0.353], [10.019, 11.438, 11.331]]}}, "run_times": ["melt and quenches on learned NEPs in LAMMPS, and an anneal on PET-MAD-S 1.6, 6 runs (117 to 123 atoms): 2,938 to 3,148 s each on 4 vCPUs (Intel Xeon).", "r²SCAN+rVV10 relaxation in VASP, 6 runs (117 to 123 atoms): 213 to 451 s each on 16 vCPUs (AMD EPYC, Intel Xeon).", "r²SCAN response to a field in VASP (117 atoms): 637 s on 16 vCPUs (Intel Xeon).", "r²SCAN+rVV10 force constants in VASP (117 atoms): 491 s on 16 vCPUs (AMD EPYC).", "r²SCAN+rVV10 elastic constants in VASP, 6 runs (117 to 123 atoms): 428 to 1,049 s each on 16 vCPUs (AMD EPYC, Intel Xeon).", "HSE06 levels in VASP, 4 runs (117 atoms): 42 to 73 s each on 16 vCPUs (AMD EPYC, Intel Xeon).", "r²SCAN optical spectrum in VASP, 4 runs (117 atoms): 199 to 237 s each on 16 vCPUs (AMD EPYC, Intel Xeon).", "r²SCAN response to a field in VASP, with no result, 3 runs: 33 to 46 s each on 16 vCPUs (AMD EPYC, Intel Xeon)."]}